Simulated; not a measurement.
{"formula": "BaMg2Pd2Ga2", "space_group": "R-3m", "property": "relaxed structure and formation energy", "method": {"name": "r²SCAN", "program": "dft", "known_error": "On alloys and other crystals with few anions or none in our tests, it missed measured formation enthalpies by 0.05 eV per atom and volumes by 1.5% on average. Its competing phases and elements may have used any of our builds. Put on one zero, their energies agreed within 0.13 meV per atom in nine of ten, but about one magnetic run in fifty ended in another state."}, "notes": ["A learned potential took the relaxation's first steps, and DFT finished it. No distortion of lower symmetry was looked for, except any that an order of spins or orbitals brings, so the crystal may be unstable against one.", "The hull is built from a list of measured and predicted phases of these elements, in the same method. Most of those were relaxed by a learned potential and then loosely by DFT, which in a few left the potential's cell as it was.", "In our tests the cohesive energies of 22 transition metals missed by 0.4 eV per atom on average, and a compound carries its elements' errors in proportion.", "The states at the Fermi level are averaged over about 0.1 eV.", "Our list of phases has no other structure of this formula, so none was compared."], "caution": "Some of these results are doubtful; see the notes after them.", "structure": {"cell": {"a": 4.43, "c": 26.748}, "sites": [["Ba", "3a", 0, 0, 0], ["Mg", "6c", 0, 0, 0.1388], ["Pd", "6c", 0, 0, 0.4442], ["Ga", "6c", 0, 0, 0.2455]], "relaxed_in": "r²SCAN", "before_relaxation": {"source": "a calculated one from the Alexandria database", "space_group": "R-3m", "cell": {"a": 4.459, "c": 26.912}, "sites": [["Ba", "3a", 0, 0, 0], ["Mg", "6c", 0, 0, 0.1391], ["Pd", "6c", 0, 0, 0.4442], ["Ga", "6c", 0, 0, 0.2473]]}}, "values": {"formation_energy_eV_per_atom": -0.552, "energy_above_hull_meV_per_atom": 105, "cohesive_energy_eV_per_atom": 3.31, "band_gap_eV": 0.0, "states_at_fermi_level_per_eV_per_atom": 0.55, "unenhanced_sommerfeld_coefficient_mJ_per_K2_per_mol_of_atoms": 1.31, "density_g_per_cm3": 5.9, "volume_Å3_per_atom": 21.65, "magnetic_order": "ferromagnetic", "kind_of_order_is_decided_in_this_method": false, "dimensions_of_bonding": 3, "is_polar": false, "nearest_neighbours_Å": {"Pd–Ga": 2.63, "Mg–Pd": 2.66, "Ba–Ga": 3.47}, "neighbours": {"Ba": "6 Ga at 3.47 Å, 2 Mg at 3.71 Å and 6 Pd at 3.92 Å", "Mg": "3 Pd at 2.66 Å, 4 Ga (1 at 2.85 and 3 at 2.90 Å), 3 Mg at 2.96 Å and 1 Ba at 3.71 Å [3 more Pd at 3.40 Å]", "Pd": "3 Ga at 2.63 Å, 3 Mg at 2.66 Å, 1 Pd at 2.99 Å and 3 Ba at 3.92 Å [3 more Mg at 3.40 Å]", "Ga": "3 Pd at 2.63 Å, 4 Mg (1 at 2.85 and 3 at 2.90 Å) and 3 Ba at 3.47 Å"}, "lowest_mixture_of_other_formulas": [{"formula": "MgPd", "space_group": "Pm-3m", "share_of_atoms": 0.571, "formation_energy_eV_per_atom": -0.717, "structure_is_from": "the Materials Project"}, {"formula": "BaGa2", "space_group": "P6/mmm", "share_of_atoms": 0.429, "formation_energy_eV_per_atom": -0.577, "structure_is_from": "the Materials Project"}], "energy_above_that_mixture_meV_per_atom": 105}, "notes_on_the_results": {"notes": ["The formation energy is relative to bcc Ba, hcp Mg, fcc Pd (ferromagnetic in r²SCAN, unlike the real metal; the moments lower that metal by about 10 meV per Pd atom) and α-Ga.", "The magnetic order is undecided, since no order with opposed spins was tried. DFT often gives a metal weak moments that the real one lacks, so this one's may not be real."]}, "run_times": {"relaxation_and_ground_state": ["The learned potential PET-MAD, first guess at the structure, which DFT may not use (7 atoms): 16 s on 4 vCPUs (Intel Xeon).", "r²SCAN single point, 5 runs (7 atoms): from 13 s (256 k-points, light settings) to 27 s (256 k-points, spin-polarised, light settings) on 4 vCPUs (Intel Xeon), summing to 94 s.", "r²SCAN single point (7 atoms, 722 k-points, spin-polarised): 16 s on 16 vCPUs (Intel Xeon).", "r²SCAN relaxation (7 atoms, 338 k-points, spin-polarised, 6 steps): 22 s on 16 vCPUs (Intel Xeon).", "r²SCAN single point with band energies (7 atoms, 722 k-points, bands at 156 k-points, spin-polarised): 9 s on 16 vCPUs (AMD EPYC).", "Together these used 20 vCPU-minutes."]}}